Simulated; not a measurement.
{"formula": "C3H10Cu2N14", "space_group": "P-1", "property": "Bader charges", "method": {"name": "r²SCAN+rVV10, with Bader's analysis of the density", "program": "our DFT code", "known_error": "In our tests on over 100 crystals, our DFT code's and VASP's mean charges of an element differed by 0.01 e in the median, and by about 0.3 e at most, in perchlorates, where our DFT code's match a calculation with all the electrons."}, "notes": ["Sites are numbered by element in the order of the structure's list, and are given only where an element's atoms differ by 0.05 e or more.", "A Bader charge is not an oxidation state: in a salt it's usually smaller, and in an alloy it also counts how the atoms share the space.", "Our own script averages the atoms' charges, and gives any maximum of the density on a bond between two like atoms of a non-metal or metalloid to those atoms.", "The remaining notes are on the crystal's structure and ground state.", "r²SCAN makes azides too stable beside N₂. So an azide can seem stable though the real one would release energy by giving off N₂.", "Without a U, the gap in r²SCAN+rVV10 of a compound with moments on an open d shell can be several times too narrow.", "r²SCAN+rVV10 can choose the wrong magnetic order, or give one to a crystal that really has none."], "structure": {"cell": {"a": 7.387, "b": 8.107, "c": 9.778, "alpha": 91.55, "beta": 92.94, "gamma": 98.61}, "sites": [["Cu", "2i", 0.1951, 0.4273, 0.4731], ["Cu", "2i", 0.22, 0.7188, 0.6847], ["C", "2i", 0.1185, 0.9838, 0.8461], ["C", "2i", 0.1853, 0.6461, 0.9748], ["C", "2i", 0.2902, 0.936, 0.9152], ["N", "2i", 0.1168, 0.6612, 0.4891], ["N", "2i", 0.1126, 0.9306, 0.6998], ["N", "2i", 0.1543, 0.4283, 0.2754], ["N", "2i", 0.1515, 0.7554, 0.3964], ["N", "2i", 0.1804, 0.8416, 0.3071], ["N", "2i", 0.2336, 0.3495, 0.2], ["N", "2i", 0.2577, 0.1991, 0.4818], ["N", "2i", 0.299, 0.4975, 0.6599], ["N", "2i", 0.3035, 0.2753, 0.1205], ["N", "2i", 0.2965, 0.7573, 0.8844], ["N", "2i", 0.3706, 0.4104, 0.738], ["N", "2i", 0.3937, 0.1663, 0.433], ["N", "2i", 0.4393, 0.3261, 0.8097], ["N", "2i", 0.4778, 0.8738, 0.6127], ["H", "2i", -0.0178, 0.9178, 0.6568], ["H", "2i", -0.0049, 0.9203, 0.8897], ["H", "2i", 0.0437, 0.6688, 0.9661], ["H", "2i", 0.1187, 0.1181, 0.8588], ["H", "2i", 0.19, 0.0182, 0.6452], ["H", "2i", 0.1897, 0.5167, 0.944], ["H", "2i", 0.2374, 0.6681, 0.0813], ["H", "2i", 0.2945, 0.9615, 0.0258], ["H", "2i", 0.4103, 0.0081, 0.8734], ["H", "2i", 0.43, 0.7372, 0.8955]], "relaxed_in": "r²SCAN+rVV10", "starting_structure": "a measured one from the Crystallography Open Database"}, "values": {"mean_charges_e": {"Cu": 1.09, "C": 0.31, "N": -0.34, "H": 0.17}, "charges_of_unlike_sites_e": {"N1": -0.44, "N2": -1.12, "N3": -0.33, "N4": -0.19, "N5": 0.02, "N6": -0.23, "N7": -0.34, "N8": -0.44, "N9": -0.12, "N10": -1.1, "N11": -0.2, "N12": -0.2, "N13": 0.02, "N14": -0.13, "H1": 0.44, "H2": 0.04, "H3": 0.03, "H4": 0.05, "H5": 0.44, "H6": 0.04, "H7": 0.08, "H8": 0.06, "H9": 0.06, "H10": 0.45}, "mean_basin_volumes_Å3": {"Cu": 11.0, "C": 8.1, "N": 13.4, "H": 5.2}}, "ground_state": {"method": "r²SCAN+rVV10", "program": "our DFT code", "energy_above_hull_meV_per_atom": 357, "magnetic_order": "antiferromagnetic"}, "notes_on_the_results": {"notes": ["The remaining notes are on the crystal's structure and ground state.", "Its volume ends 6% smaller than in the measured structure from which it began. The calculation leaves out thermal and zero-point expansion."]}, "run_times": {"this_property": ["Our DFT code, r²SCAN+rVV10 single point with Bader charges (116 atoms, 48 k-points, spin-polarised): 5.7 min on 16 vCPUs (AMD EPYC)."]}}